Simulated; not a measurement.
{"formula": "Sr3AlTi2O9", "space_group": "P-3m1", "property": "magnetic ground state among collinear orders", "method": {"name": "r²SCAN", "program": "dft", "known_error": "On oxides and halides that come out as metals without a U in our tests, it told rightly whether a magnet has a net moment or is an antiferromagnet in 25 of 44, and gave moments to 32 of 38 that have no magnetic order. Its competing phases and elements may have used any of our builds. Put on one zero, their energies agreed within 0.13 meV per atom in nine of ten, but about one magnetic run in fifty ended in another state."}, "notes": ["The moments are spins alone, and a site's is that within a sphere whose radius is about 0.4 of its atom's shortest bond.", "A label such as O1 counts that element's sites, in the structure's order.", "r²SCAN can give a metal moments that are too large, or that the real one lacks, and can choose the wrong order."], "caution": "Some of these results are doubtful; see the notes after them.", "structure": {"cell": {"a": 5.474, "c": 6.707}, "sites": [["Sr", "1a", 0, 0, 0], ["Sr", "2d", "1/3", "2/3", 0.3319], ["Al", "1b", 0, 0, 0.5], ["Ti", "2d", "1/3", "2/3", 0.8232], ["O", "3e", 0.5, 0, 0], ["O", "6i", 0.1644, 0.8356, 0.6635]], "relaxed_in": "r²SCAN", "starting_structure": "a calculated one from the Alexandria database"}, "values": {"magnetic_order": "ferromagnetic", "kind_of_order_is_decided_in_this_method": false, "net_moment_μB_per_formula_unit": 0.96, "magnetisation_T": 0.064, "site_moments_μB": {"O1": 0.1, "O2": 0.12}, "spin_polarisation_at_fermi_level_percent": -51, "list_of_orders": [{"order": "parallel spins", "energy_meV_per_magnetic_atom": 0}, {"order": "no moments", "energy_meV_per_magnetic_atom": 1.8}]}, "ground_state": {"method": "r²SCAN", "program": "dft", "energy_above_hull_meV_per_atom": 25}, "notes_on_the_results": {"notes": ["By their coarse meshes of k-points, the list's energies can be several meV off.", "The polarisation is averaged over about 0.1 eV, and is negative since it favours the minority spin.", "The magnetic order is undecided, since the lowest states are too close to rank with confidence. One of them has no moments, and the values are for another.", "This is the lowest state found from seven collinear starts. The list's distances and energies, per O, are from rougher runs with fewer k-points, on the structure relaxed from parallel spins. With the full k-points, and relaxed only where that promised a gain, the best other state lies 0.4 meV per O higher.", "The ground state's Fermi level lies about 0.4 eV below a gap of about 2.7 eV, with 1 hole between them for every 15 atoms. The majority spin has a gap of 3.13 eV, with the Fermi level within 0.05 eV of its lower edge. The crystal's carriers and moments are those of holes in its anions' p bands. A functional without exact exchange spreads such holes too far, and so can a hybrid on the same symmetric structure. A real crystal would probably trap them, on single anions or in bonds between two, and not be a magnetic metal."]}}